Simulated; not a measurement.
{"formula": "CuPH2Se4", "space_group": "P1", "property": "Bader charges", "method": {"name": "r²SCAN, with Bader's analysis of the density", "program": "our DFT code", "known_error": "In our tests on over 100 crystals, our DFT code's and VASP's mean charges of an element differed by 0.01 e in the median, and by about 0.3 e at most, in perchlorates, where our DFT code's match a calculation with all the electrons."}, "notes": ["Sites are numbered by element in the order of the structure's list, and are given only where an element's atoms differ by 0.05 e or more.", "A Bader charge is not an oxidation state: in a salt it's usually smaller, and in an alloy it also counts how the atoms share the space.", "Our own script averages the atoms' charges, and gives any maximum of the density on a bond between two like atoms of a non-metal or metalloid to those atoms.", "The remaining notes are on the crystal's structure and ground state.", "r²SCAN puts Cu's and Ag's filled d levels too high, so such a compound's gap is typically 0.6 to 1.1 eV too narrow, and can close."], "structure": {"cell": {"a": 5.676, "b": 5.861, "c": 6.384, "alpha": 115.35, "beta": 115.17, "gamma": 91.23}, "sites": [["Cu", "1a", 0, 0, 0], ["P", "1a", 0.7617, 0.2464, 0.5061], ["H", "1a", 0.318, -0.0162, 0.4915], ["H", "1a", 0.647, 0.5317, 0.9207], ["Se", "1a", 0.1128, 0.1819, 0.7743], ["Se", "1a", 0.3836, 0.8997, 0.2695], ["Se", "1a", 0.6332, 0.6109, 0.725], ["Se", "1a", 0.8195, 0.325, 0.2283]], "relaxed_in": "r²SCAN", "starting_structure": "a calculated one from the Alexandria database"}, "values": {"mean_charges_e": {"Cu": 0.42, "P": 0.48, "H": -0.01, "Se": -0.22}, "charges_of_unlike_sites_e": {"Se1": -0.38, "Se2": -0.06, "Se3": -0.01, "Se4": -0.41}, "mean_basin_volumes_Å3": {"Cu": 15.7, "P": 15.9, "H": 6.6, "Se": 30.9}}, "ground_state": {"method": "r²SCAN", "program": "our DFT code", "energy_above_hull_meV_per_atom": 24, "magnetic_order": "none"}, "run_times": {"this_property": ["Our DFT code, r²SCAN single point with Bader charges (8 atoms, 280 k-points): 16 s on 16 vCPUs (Intel Xeon)."]}}